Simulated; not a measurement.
{"formula": "TbPdSb", "space_group": "P6_3/mmc", "property": "band gap", "method": {"name": "HSE06, without phonons or spin–orbit coupling", "program": "our DFT code", "known_error": "In our tests HSE06 closed several narrow gaps, of up to 0.3 eV, and an optical one of 0.75 eV. A zero can also be false where the real crystal has a lower symmetry."}, "notes": ["The remaining notes are on the crystal's structure and ground state.", "A real form can lie above another if it is made at high pressure or temperature. DFT can also misrank two forms, as r²SCAN puts rutile above anatase, and hcp Co above bcc.", "Tb is calculated as trivalent, with its 4f electrons held in the core, so their moment and levels are left out. Its PAW file is pslibrary's, regenerated with an added f projector that was set by agreement with VASP.", "The ground state's values with spin–orbit coupling are our DFT code's without it, plus the changes that VASP finds in r²SCAN, since our DFT code can't add it with our PAW files that hold 4f electrons in the core."], "values": {"band_gap_eV": 0.0}, "structure": {"cell": {"a": 4.539, "c": 7.691}, "sites": [["Tb", "2a", 0, 0, 0], ["Pd", "2c", "1/3", "2/3", 0.25], ["Sb", "2d", "1/3", "2/3", 0.75]], "relaxed_in": "r²SCAN", "starting_structure": "a calculated one from the Materials Project"}, "ground_state": {"method": "r²SCAN", "program": "our DFT code", "energy_above_hull_meV_per_atom": 118, "band_gap_eV": 0.0, "band_gap_with_spin_orbit_eV": 0.0, "magnetic_order_without_4f_moments": "none"}, "notes_on_the_results": {"notes": ["The remaining notes are on the crystal's structure and ground state.", "The crystal lies 118 meV per atom above another structure of this formula, one built by analogy with a form of TbPtSb, in space group F-43m."]}, "run_times": {"this_property": ["Our DFT code, HSE06 single point with band energies (6 atoms, 144 k-points, bands at 3 k-points): 66 s on 16 vCPUs (AMD EPYC)."]}}